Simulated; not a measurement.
{"material": "amorphous Zr₅₂.₅Cu₁₇.₉Ni₁₄.₆Al₁₀Ti₅", "nominal_atomic_percent": {"Al": 10.0, "Cu": 17.9, "Ni": 14.6, "Ti": 5.0, "Zr": 52.5}, "how_its_cells_were_made": "The learned potential PET-MAD-S 1.6 cooled 6 melts of about 100 atoms (starting temperature 2000 to 2300 K) at 22 to 26 K/ps, with its pressure corrected to DFT's, to 45% of their starting temperature, and then to 300 K in a few ps. VASP, in r²SCAN at one k-point, without spin, then relaxed each glass's atoms and volume at 0 K. So fast a quench leaves more disorder than a real glass has, and the composition may really crystallise or unmix.", "cell": "Number 2 of 6. One cell's values scatter about the glass's.", "atoms_in_the_cell": {"Al": 10, "Cu": 18, "Ni": 14, "Ti": 5, "Zr": 52}, "structure": {"method": "A learned potential's quench, relaxed in r²SCAN by VASP.", "cubic_cell_side_angstrom": 12.178, "positions_angstrom": {"Al": [[1.89, 0.74, 4.07], [0.02, 4.33, 8.47], [6.19, 9.12, 4.81], [2.44, 10.16, 4.56], [2.82, 9.29, 9.55], [5.53, 8.07, 9.21], [3.47, 1.36, 0.18], [5.75, 4.49, 11.75], [0.54, 2.12, 9.8], [7.37, 11.84, 10.06]], "Cu": [[11.12, 6.31, 5.23], [10.39, 3.06, 9.83], [10.95, 10.74, 8.0], [3.69, 11.57, 10.79], [9.77, 10.35, 5.97], [6.51, 6.9, 11.35], [11.42, 3.99, 5.95], [4.09, 6.47, 10.6], [9.11, 2.95, 5.9], [1.18, 6.1, 3.81], [8.81, 12.01, 7.77], [1.46, 3.28, 4.3], [3.86, 6.9, 7.75], [7.22, 4.47, 6.38], [11.47, 2.25, 11.86], [1.66, 5.37, 1.45], [7.08, 10.65, 2.96], [5.8, 2.15, 0.56]], "Ni": [[11.9, 6.69, 7.53], [10.89, 6.3, 9.69], [5.28, 10.51, 9.45], [9.36, 9.93, 9.81], [11.7, 4.4, 3.48], [7.08, 9.42, 10.9], [2.78, 11.88, 6.3], [9.32, 0.62, 5.45], [3.56, 1.2, 8.11], [11.24, 10.2, 11.55], [3.98, 3.75, 1.24], [2.71, 1.63, 10.21], [5.54, 2.87, 7.58], [0.42, 11.07, 3.21]], "Ti": [[11.79, 9.48, 1.51], [4.75, 5.06, 6.23], [7.56, 11.36, 5.36], [10.15, 8.17, 7.05], [4.63, 9.34, 2.59]], "Zr": [[4.37, 9.81, 7.0], [3.51, 4.77, 3.54], [9.82, 10.85, 3.36], [1.35, 7.74, 11.92], [1.72, 6.49, 9.34], [8.1, 1.07, 2.78], [1.19, 2.53, 1.61], [10.09, 3.49, 1.68], [11.13, 1.83, 4.16], [12.06, 8.62, 4.49], [4.6, 6.49, 1.35], [4.83, 11.79, 4.42], [8.86, 8.16, 4.29], [1.49, 8.79, 7.0], [8.42, 7.46, 9.47], [1.15, 2.06, 6.75], [11.86, 8.84, 9.53], [6.35, 6.4, 3.88], [11.74, 4.99, 11.58], [11.18, 6.65, 2.26], [7.12, 8.59, 1.4], [6.65, 2.21, 5.16], [1.13, 11.82, 11.51], [10.45, 0.14, 10.2], [11.14, 0.29, 1.43], [5.77, 11.66, 0.66], [2.7, 4.12, 11.37], [1.63, 5.41, 6.26], [3.08, 3.84, 8.56], [3.63, 7.51, 4.91], [6.77, 3.78, 2.37], [9.97, 7.83, 11.86], [4.48, 9.02, 11.85], [8.75, 10.89, 0.23], [6.92, 7.15, 6.7], [5.37, 1.97, 10.12], [6.05, 5.13, 8.93], [10.83, 1.66, 7.53], [7.49, 9.77, 7.89], [2.65, 11.27, 1.75], [8.27, 1.79, 11.94], [1.48, 11.71, 8.61], [9.08, 4.98, 4.24], [0.06, 11.46, 5.79], [3.7, 2.33, 5.79], [4.36, 1.77, 2.78], [8.07, 5.93, 1.32], [5.76, 0.2, 7.5], [2.06, 8.21, 2.41], [8.53, 4.63, 10.71], [7.99, 2.36, 8.43], [9.49, 5.16, 7.69]]}}, "density": {"method": "The volume that VASP's r²SCAN gave after the learned potential's quench.", "known_error": "Against 31 measured amorphous metals it was 3% high on average, and its root-mean-square error in a change was 9%.", "g_per_cm3": 6.64}, "resistivity": {"method": "Calculated by the Kubo–Greenwood formula, in r²SCAN without spin, by our plane-wave PAW DFT code, at 500 eV on a shifted 3×3×3 mesh. The formula's delta function is broadened to a half-width of 0.1 eV at 1/e of its height. The conductivity is averaged over the axes. The structure is VASP's relaxed one, with no thermal motion, so the temperature enters only by the Fermi function. Spin–orbit coupling, localisation beyond the cell, and a real sample's impurities, voids and surfaces are left out.", "known_error": "It narrowly missed our bar on 93 measured amorphous metals with under 40% of Mn, Fe and Co. It was about 10% low on average, and the root-mean-square error of the logarithm was 26% (32% among films), against 53% for one constant. By a split made afterwards, the 71 that are based on transition metals give 21% against 28%, with 83% of clearly different pairs in the right order, where our bar is 85%. All ten that measure over 300 µΩ cm came out at 0.4 to 0.7 of that. Only one of the 93 held nitrogen, and none was a boride or phosphide of an early transition metal.", "cautions": ["Some of these results are doubtful; see the notes after them."], "at_300_k_microohm_cm": 165.0, "at_other_broadenings_microohm_cm": {"0.05 eV": 169.0, "0.2 eV": 168.0, "0.4 eV": 160.0}, "notes_on_the_results": {"cautions": ["In this cell, the program found no broadening at which the conductivity is level at 300 K.", "Among the checked alloys that were calculated at 100 to 200 µΩ cm, one constant did as well as this method (22%), so a small difference from another such alloy may not be real."]}}, "density_of_states": {"method": "Our sums over the same levels, in r²SCAN without spin, by our plane-wave PAW DFT code, each broadened by exp(−x²/s²) with s = 0.15 eV, and counting both spins.", "known_error": "It wasn't checked against measurements. A measured Sommerfeld coefficient is larger than the bare one, by the electrons' coupling to vibrations and spins.", "at_the_fermi_level_per_ev_and_atom": 0.89}, "run_times": ["r²SCAN ground state and Kubo–Greenwood sums in our DFT code (99 atoms): 347 s on 16 vCPUs (AMD EPYC)."]}